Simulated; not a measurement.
{"material": "amorphous Si₇₂B₂₈ oxide", "family": "silicate glasses and oxynitrides", "design": {"base": "Si", "second": "B", "second_percent": 28, "third": null, "third_percent": 0, "fourth": null, "fourth_percent": 0, "nitrogen": 0}, "nominal_atomic_percent": {"B": 9.79, "O": 65.03, "Si": 25.17}, "method": "One cell of this glass, which learned potentials quenched from the melt and DFT then relaxed. One cell's values scatter about the glass's. Springs kept the hot anions from pairing. So fast a quench leaves more disorder than a real glass has, and the composition may really crystallise or unmix. VASP then calculated the cells in r²SCAN+rVV10 at one k-point, without spin. A cell counts as relaxed if no force is over 0.15 eV/Å. A learned potential proposes how the ions follow a strain or a field, and directions in which it slides are pinned. That can leave one cell's modulus a fifth too high. The moduli are Voigt's averages, an upper bound. Neighbours are counted within 1.32 times the cation's usual distance to its three nearest anions, and their means are over the cations. The mean bond length averages each kind of bond's median. The formation energy is from the elements' crystals and molecules, whose runs had their own cutoff and k-meshes, with no correction. The electrons' responses are plain r²SCAN's. The spectrum is of independent electrons on a finer mesh, with the empty bands raised by HSE06's shift. Tauc's line is fitted where α is 30,000 to 200,000 per cm, and no gap is given where it ends well below the cells' lowest transitions. The index is at 633 nm, from ε∞ in a finite field, with that spectrum's dispersion.", "check_against_measurements": {"summary": "Against measurements on dense films and bulk glasses of oxides and oxynitrides, this method's mean error, and its root-mean-square error in a change, were: density 1% low and 5% (45 cases); Young's modulus 18% low and 21% (29 cases); index 1% high and 3% (34 cases); dielectric constant κ 3% low and 37% (76 cases); Tauc gap 13% low and 23% (31 cases, and 1 with no value). Over amorphous materials of all sorts, they were 1% high and 2% for 50 bond lengths, and 1% high and 13% for 53 coordination numbers. No formation energy or thermal conductivity was compared.", "properties": {"density": {"bar": "met", "least_change_taken_as_resolved": "12%"}, "Young's modulus": {"bar": "missed, with an error in a change of 21% (23% among films), against a bar of 11% and 64% for predicting no change", "least_change_taken_as_resolved": "26%"}, "refractive index": {"bar": "missed, with an error in a change of 4.1% among films, against a bar of 3.5% and 19% for predicting no change", "least_change_taken_as_resolved": "7%"}, "dielectric constant κ": {"bar": "missed, with an error in a change of 37% (45% among films), against a bar of 15% and 90% for predicting no change", "least_change_taken_as_resolved": "45%"}, "Tauc gap": {"bar": "missed, with an error in a change of 23%, against a bar of 9% and 39% for predicting no change", "least_change_taken_as_resolved": "26%"}, "mean bond length": {"bar": "missed, with an error in a change of 2.7% among films, against a bar of 2% and 22% for predicting no change", "least_change_taken_as_resolved": "4%"}, "mean coordination number": {"bar": "missed, with an error in a change of 13% (15% among films), against a bar of 10% and 69% for predicting no change", "least_change_taken_as_resolved": "17%"}}}, "atoms_in_the_cell": {"B": 10, "O": 67, "Si": 26}, "density_g_per_cm3": 2.079, "youngs_modulus_gpa": 44.703, "mean_coordination": 3.722, "mean_bond_length_angstrom": 1.563, "formation_energy_ev_per_atom": -2.865, "bulk_modulus_gpa": 35.681, "shear_modulus_gpa": 17.311, "failures": [], "structure_from_the_learned_potential": {"cubic_cell_side_angstrom": 11.498, "positions_angstrom": {"B": [[7.084, 5.828, 4.457], [0.911, 9.475, 2.237], [1.586, 9.314, 6.709], [9.011, 1.624, 9.47], [3.165, 5.049, 10.154], [7.477, 8.955, 1.047], [2.441, 3.741, 0.567], [6.313, 9.173, 4.885], [2.181, 0.736, 10.465], [6.137, 2.581, 1.835]], "O": [[0.566, 2.762, 9.066], [3.877, 8.222, 11.378], [6.031, 6.498, 0.215], [2.813, 3.058, 1.685], [0.381, 10.303, 1.29], [0.914, 0.251, 10.693], [7.744, 6.792, 9.751], [9.76, 9.891, 8.069], [6.046, 5.921, 3.589], [1.323, 3.402, 4.401], [8.721, 1.057, 1.232], [2.262, 10.154, 7.54], [9.918, 11.436, 5.945], [9.364, 11.251, 3.41], [8.037, 1.522, 4.887], [5.094, 1.883, 1.299], [9.46, 7.045, 5.802], [8.191, 10.036, 1.405], [1.476, 9.206, 10.664], [3.117, 0.596, 2.62], [4.245, 5.608, 9.539], [1.751, 5.613, 5.847], [6.105, 8.959, 1.076], [8.59, 5.391, 0.204], [7.785, 9.39, 9.719], [3.012, 1.059, 11.494], [10.295, 6.974, 3.338], [9.839, 3.434, 1.023], [1.941, 4.958, 9.525], [5.411, 1.146, 5.116], [6.929, 6.358, 5.727], [6.838, 0.199, 2.99], [4.395, 0.078, 7.32], [8.199, 7.867, 0.668], [10.834, 4.968, 4.957], [10.809, 4.733, 10.339], [2.154, 8.214, 6.149], [8.319, 5.384, 4.064], [9.663, 2.094, 8.352], [3.63, 6.695, 4.525], [1.396, 0.805, 4.679], [0.031, 0.311, 7.977], [6.278, 2.719, 3.204], [1.599, 10.006, 3.297], [3.49, 10.828, 4.901], [3.339, 4.568, 11.433], [3.787, 10.164, 9.626], [5.55, 7.857, 8.85], [4.353, 7.21, 2.122], [2.913, 7.775, 9.026], [10.566, 1.912, 4.283], [7.107, 3.076, 1.013], [1.147, 5.776, 3.234], [2.639, 0.851, 9.164], [5.427, 8.531, 4.087], [0.283, 9.61, 6.42], [5.932, 10.184, 5.704], [10.378, 9.987, 10.602], [0.793, 8.12, 2.084], [4.001, 6.523, 7.057], [11.096, 5.886, 1.116], [7.619, 8.747, 4.952], [1.223, 3.463, 0.02], [7.743, 8.138, 7.49], [8.627, 2.488, 10.445], [0.216, 2.432, 6.533], [8.731, 0.3, 9.636]], "Si": [[2.99, 8.871, 10.207], [0.931, 4.952, 4.617], [0.727, 4.005, 10.062], [0.37, 10.295, 11.168], [0.099, 6.711, 2.414], [7.615, 6.593, 11.348], [8.561, 2.519, 0.572], [7.163, 8.07, 8.963], [9.731, 6.058, 4.543], [9.47, 0.782, 4.654], [5.093, 7.705, 0.79], [2.865, 6.786, 5.931], [8.26, 11.382, 2.239], [10.764, 10.681, 7.086], [3.276, 11.082, 8.377], [3.507, 1.614, 1.437], [0.513, 2.129, 4.97], [7.968, 7.587, 6.035], [4.769, 11.306, 5.766], [9.17, 10.253, 9.531], [2.376, 11.327, 3.838], [4.885, 7.073, 3.624], [6.627, 1.407, 4.089], [4.228, 6.926, 8.596], [10.115, 4.878, 0.316], [11.238, 1.911, 7.977]]}}, "structure_relaxed_by_dft": {"cubic_cell_side_angstrom": 11.512, "positions_angstrom": {"B": [[7.089, 5.849, 4.445], [0.909, 9.48, 2.243], [1.601, 9.325, 6.719], [9.028, 1.62, 9.481], [3.166, 5.056, 10.177], [7.486, 8.97, 1.041], [2.441, 3.736, 0.574], [6.322, 9.191, 4.891], [2.179, 0.745, 10.489], [6.156, 2.583, 1.836]], "O": [[0.565, 2.752, 9.084], [3.882, 8.235, 11.38], [6.035, 6.515, 0.216], [2.805, 3.053, 1.697], [0.371, 10.308, 1.297], [0.91, 0.265, 10.726], [7.742, 6.805, 9.762], [9.772, 9.897, 8.08], [6.054, 5.946, 3.571], [1.32, 3.405, 4.414], [8.728, 1.069, 1.249], [2.273, 10.166, 7.554], [9.946, 11.443, 5.953], [9.382, 11.253, 3.412], [8.05, 1.489, 4.909], [5.094, 1.888, 1.333], [9.466, 7.054, 5.805], [8.202, 10.058, 1.386], [1.483, 9.241, 10.68], [3.116, 0.584, 2.621], [4.24, 5.633, 9.564], [1.756, 5.63, 5.843], [6.112, 8.975, 1.066], [8.603, 5.399, 0.196], [7.792, 9.399, 9.728], [3.021, 1.066, 11.511], [10.31, 6.975, 3.341], [9.851, 3.443, 1.033], [1.942, 4.954, 9.543], [5.417, 1.137, 5.107], [6.929, 6.394, 5.711], [6.856, 0.179, 3.002], [4.391, 0.093, 7.327], [8.206, 7.875, 0.666], [10.848, 4.977, 4.967], [10.821, 4.732, 10.353], [2.179, 8.234, 6.152], [8.329, 5.391, 4.067], [9.682, 2.087, 8.358], [3.653, 6.717, 4.536], [1.39, 0.8, 4.677], [0.035, 0.297, 7.998], [6.34, 2.707, 3.204], [1.598, 10.014, 3.303], [3.487, 10.847, 4.912], [3.34, 4.57, 11.456], [3.795, 10.181, 9.635], [5.549, 7.874, 8.856], [4.348, 7.24, 2.119], [2.909, 7.795, 9.037], [10.575, 1.91, 4.29], [7.109, 3.075, 0.99], [1.144, 5.777, 3.234], [2.631, 0.85, 9.18], [5.452, 8.552, 4.072], [0.292, 9.616, 6.436], [5.918, 10.186, 5.726], [10.389, 10.008, 10.615], [0.79, 8.125, 2.083], [3.997, 6.529, 7.074], [11.11, 5.894, 1.111], [7.638, 8.785, 4.966], [1.224, 3.457, 0.019], [7.745, 8.141, 7.498], [8.662, 2.485, 10.464], [0.224, 2.412, 6.543], [8.737, 0.296, 9.643]], "Si": [[2.992, 8.893, 10.217], [0.932, 4.958, 4.621], [0.724, 4.001, 10.074], [0.365, 10.319, 11.188], [0.099, 6.717, 2.412], [7.622, 6.598, 11.361], [8.575, 2.526, 0.574], [7.164, 8.082, 8.97], [9.74, 6.064, 4.549], [9.49, 0.768, 4.661], [5.094, 7.723, 0.786], [2.876, 6.801, 5.934], [8.277, 11.39, 2.239], [10.782, 10.683, 7.1], [3.278, 11.103, 8.39], [3.508, 1.613, 1.446], [0.513, 2.125, 4.974], [7.978, 7.61, 6.036], [4.768, 11.323, 5.775], [9.177, 10.265, 9.542], [2.375, 11.335, 3.84], [4.892, 7.1, 3.617], [6.647, 1.392, 4.095], [4.224, 6.942, 8.61], [10.127, 4.884, 0.316], [11.258, 1.899, 7.99]]}}, "run_times": ["melt and quench on the learned potential PET-MAD-S 1.6, 6 runs (100 to 103 atoms): 3,117 to 4,830 s each on 4 vCPUs (AMD EPYC, Intel Xeon).", "r²SCAN+rVV10 relaxation in VASP, 6 runs (100 to 103 atoms): 241 to 648 s each on 16 vCPUs (AMD EPYC, Intel Xeon).", "r²SCAN response to a field in VASP, 4 runs (100 to 103 atoms): 569 to 1,687 s each on 16 vCPUs (AMD EPYC, Intel Xeon).", "r²SCAN response to a field in VASP (again, by damped steps, as the Born charges had missed their sum rule), 3 runs (100 to 103 atoms): 1,011 to 1,129 s each on 16 vCPUs (Intel Xeon).", "r²SCAN+rVV10 force constants in VASP, 4 runs (100 to 103 atoms): 409 to 739 s each on 16 vCPUs (AMD EPYC, Intel Xeon).", "r²SCAN+rVV10 elastic constants in VASP, 6 runs (100 to 103 atoms): 703 to 1,034 s each on 16 vCPUs (AMD EPYC, Intel Xeon).", "HSE06 levels in VASP, 4 runs (100 to 103 atoms): 112 to 147 s each on 16 vCPUs (AMD EPYC, Intel Xeon).", "r²SCAN optical spectrum in VASP, 4 runs (100 to 103 atoms): 348 to 717 s each on 16 vCPUs (AMD EPYC, Intel Xeon)."]}